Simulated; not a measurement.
{"material": "PbZr₀.₅Ti₀.₅O₃/KTaO₃ on KTaO₃(001)", "family": "junctions of perovskite oxides", "design": {"substrate": "KTaO3", "face": "001", "first": "PbZr0.5Ti0.5O3", "second": "KTaO3"}, "junction": "PbZr₀.₅Ti₀.₅O₃/KTaO₃ on KTaO₃(001)", "structure": "perovskite", "substrate": "KTaO₃", "face": "(001)", "method": {"program": "dft", "version": "0.2.0 for most permittivities and relaxations of superlattices", "settings": "PAW at 520 eV. Each layer is relaxed in r²SCAN as a strained bulk crystal. Its band edges are those of a dielectric-dependent hybrid, which is PBE0 with its share of exact exchange set once to the inverse of the layer's electronic permittivity in r²SCAN. r²SCAN adds the shifts from a finer k-mesh and from spin–orbit coupling. The potentials at the atoms of an r²SCAN superlattice line up the two layers, whose middles are held while the interfaces relax, and the barriers are the mean of its two interfaces'."}, "check_against_measurements": {"summary": "The barrier for holes was compared with five measured junctions (Schafranek et al., 2011; Treske et al., 2015; Baniecki et al., 2017; Kim et al., 2019; Hoffmann et al., 2026), which are too few for a verdict. Two of the five are photoemission values that their authors think 0.3 and 0.4 eV too small, and two more junctions were left out since laboratories disagree. Its mean error was 0.58 eV in a value, more than the measured values' mean size of 0.34 eV, and 0.43 eV in a change between two junctions, which beats predicting no change (0.73 eV) only through one of the five. Two barriers calculated as 1.1 eV were measured as 0.16 and 0.30 eV, and one calculated as −0.54 eV as 0.15 eV. HSE06, which hadn't been chosen beforehand, did better on the same five, with 0.37 eV in a value and 0.16 eV in a change. The barrier for electrons did worse than predicting no change, with a mean error of 1.2 eV on six junctions, whose values were derived from valence offsets and gaps, or from tunnelling fits that their authors call underestimates (Kim et al., 2017 and 2019; Cho et al., 2021). Alloys and the gaps are unchecked.", "properties": {"barrier for holes": {"bar": "missed, with too few cases, an error in a change of 0.43 eV, against a bar of 0.35 and 0.73 for predicting no change, and an error in a value of 0.58 eV, against a bar of 0.17", "least_change_taken_as_resolved": "0.75 eV"}}, "failed": {"barrier for electrons": "an error in a change of 0.83 eV, against a bar of 0.13 and 0.27 for predicting no change"}}, "warnings": "An alloy is one small ordered cell, the interfaces are undoped, and the atoms don't vibrate. Whether a layer could be grown, or would relax its strain, separate or take another structure, is untested. Each bulk layer keeps a centre of inversion, so a ferroelectric is calculated unpolarised. The superlattice's free planes can polarise. In five junctions with a titanate, barring their moves in the plane changed the r²SCAN line-up by up to 0.05 eV. Relaxed in the DFT code's r²SCAN, eleven alloys' lattice constants lay from 0.1% below to 0.8% above the interpolated ones, so an alloy's strains can be out by that much. Two B cations in equal amounts are in rock-salt order, whose gap may be far from a random alloy's. The layers share an AO plane at one interface and a BO₂ plane at the other, and the barriers are the mean of the two. Those planes leave no charge even where the cations' valences differ, so any electron gas is left out.", "definitions": "The barrier for electrons is the second layer's conduction edge less the first's, and that for holes is the first's valence edge less the second's. Of the four methods, the last is the result, and the only one that the check against measurements speaks of. The substrate only sets the lattice in the plane. Strain is positive under tension, against a lattice that in an alloy is interpolated linearly between calculated ones.", "barriers_from_the_first_layer_into_the_second_eV": {"r²SCAN": {"electrons": -0.361, "holes": 0.595}, "HSE06": {"electrons": -0.535, "holes": 0.874}, "dielectric-dependent hybrid": {"electrons": -0.306, "holes": 1.065}, "that hybrid with spin–orbit coupling": {"electrons": -0.414, "holes": 1.056}}, "calculated_alignment": "staggered (type II)", "layers": [{"material": "PbZr₀.₅Ti₀.₅O₃", "is_an_ordered_model_of_an_alloy": true, "strains_along_the_cell_vectors_in_the_plane_percent": [-1.09, -1.09], "principal_strains_in_the_plane_percent": [-1.09, -1.09], "strain_along_the_growth_percent": 1.31, "mean_bonds_A": {"Zr–O": 2.094, "Ti–O": 1.969}, "mean_B_O_B_angles_degrees": {"in the plane": 161.8, "across the plane": 168.9}, "electronic_permittivity_r2scan": 6.7, "share_of_exact_exchange": 0.149, "orbitals_of_the_edges_r2scan": {"valence": {"O 2p": 0.754, "Pb 6s": 0.238}, "conduction": {"O 2p": 0.014, "Zr 4d": 0.222, "Ti 3d": 0.738, "Pb 6p": 0.025}}, "gap_eV": {"r²SCAN": 2.393, "HSE06": 3.24, "dielectric-dependent hybrid": 3.163, "that hybrid with spin–orbit coupling": 3.133}, "structure_before_relaxing_A": {"symbols": ["O", "O", "O", "O", "O", "O", "O", "O", "O", "O", "O", "O", "Zr", "Ti", "Ti", "Zr", "Pb", "Pb", "Pb", "Pb"], "cell": [[5.643, 0.0, 0.0], [0.0, 5.643, 0.0], [0.0, 0.0, 8.12107]], "positions": [[1.269675, 1.551825, -0.203029], [4.091175, 1.269675, 0.203029], [1.551825, 4.373325, -0.203029], [4.373325, 4.091175, 0.203029], [0.282147, 0.0, 2.030267], [2.539353, 2.8215, 2.030267], [1.551825, 1.269675, 4.263564], [4.373325, 1.551825, 3.857506], [1.269675, 4.091175, 4.263564], [4.091175, 4.373325, 3.857506], [-0.282147, 0.0, 6.090802], [3.103647, 2.8215, 6.090802], [0.0, 0.0, 0.0], [2.8215, 2.8215, 0.0], [0.0, 0.0, 4.060535], [2.8215, 2.8215, 4.060535], [2.8215, 0.0, 2.030267], [0.0, 2.8215, 2.030267], [2.8215, 0.0, 6.090802], [0.0, 2.8215, 6.090802]]}, "structure_after_relaxing_A": {"symbols": ["O", "O", "O", "O", "O", "O", "O", "O", "O", "O", "O", "O", "Zr", "Ti", "Ti", "Zr", "Pb", "Pb", "Pb", "Pb"], "cell": [[5.643, 0.0, 0.0], [0.0, 5.643, 0.0], [0.003001, -0.069071, 8.173682]], "positions": [[1.244181, 1.602511, 8.144482], [3.978367, 1.249005, 0.15275], [1.667634, 4.324924, 8.020933], [4.40182, 3.971417, 0.0292], [0.151701, -0.145626, 2.10159], [2.6713, 2.93259, 1.985251], [1.581821, 1.115382, 4.116041], [4.487633, 1.537959, 3.934092], [1.158368, 4.035969, 4.239591], [4.064181, 4.458547, 4.057641], [5.4943, 0.076555, 6.072092], [2.974701, 2.641338, 6.188431], [-0.0, 0.0, -0.0], [2.8215, 2.8215, -0.0], [0.001501, -0.034536, 4.086841], [2.823001, 2.786964, 4.086841], [2.789244, -0.060685, 2.058921], [0.033757, 2.84765, 2.02792], [2.856758, -0.008386, 6.114762], [-0.030756, 2.726279, 6.145762]]}}, {"material": "KTaO₃", "is_an_ordered_model_of_an_alloy": false, "strains_along_the_cell_vectors_in_the_plane_percent": [0.0, 0.0], "principal_strains_in_the_plane_percent": [0.0, 0.0], "strain_along_the_growth_percent": -0.0, "mean_bonds_A": {"Ta–O": 1.995}, "mean_B_O_B_angles_degrees": {"in the plane": 180.0, "across the plane": 180.0}, "electronic_permittivity_r2scan": 4.91, "share_of_exact_exchange": 0.204, "orbitals_of_the_edges_r2scan": {"valence": {"O 2p": 1.0}, "conduction": {"Ta 5d": 1.0}}, "gap_eV": {"r²SCAN": 2.626, "HSE06": 3.579, "dielectric-dependent hybrid": 3.922, "that hybrid with spin–orbit coupling": 3.775}, "structure_before_relaxing_A": {"symbols": ["O", "O", "O", "O", "O", "O", "O", "O", "O", "O", "O", "O", "Ta", "Ta", "Ta", "Ta", "K", "K", "K", "K"], "cell": [[5.643, 0.0, 0.0], [0.0, 5.643, 0.0], [0.0, 0.0, 7.98]], "positions": [[1.269675, 1.551825, -0.19951], [4.091175, 1.269675, 0.19951], [1.551825, 4.373325, -0.19951], [4.373325, 4.091175, 0.19951], [0.282136, 0.0, 1.995], [2.539364, 2.8215, 1.995], [1.269675, 1.551825, 4.18951], [4.091175, 1.269675, 3.79049], [1.551825, 4.373325, 4.18951], [4.373325, 4.091175, 3.79049], [-0.282136, 0.0, 5.985], [3.103636, 2.8215, 5.985], [0.0, 0.0, 0.0], [2.8215, 2.8215, 0.0], [0.0, 0.0, 3.99], [2.8215, 2.8215, 3.99], [2.8215, 0.0, 1.995], [0.0, 2.8215, 1.995], [2.8215, 0.0, 5.985], [0.0, 2.8215, 5.985]]}, "structure_after_relaxing_A": {"symbols": ["O", "O", "O", "O", "O", "O", "O", "O", "O", "O", "O", "O", "Ta", "Ta", "Ta", "Ta", "K", "K", "K", "K"], "cell": [[5.643, 0.0, 0.0], [0.0, 5.643, 0.0], [0.0, 0.0, 7.979833]], "positions": [[1.410542, 1.410984, 7.979311], [4.232042, 1.410516, 0.000522], [1.410958, 4.232484, 7.979311], [4.232458, 4.232016, 0.000522], [0.000791, -5.2e-05, 1.994958], [2.820709, 2.821448, 1.994958], [1.410542, 1.410984, 3.990439], [4.232042, 1.410516, 3.989395], [1.410958, 4.232484, 3.990439], [4.232458, 4.232016, 3.989395], [5.642209, 5.2e-05, 5.984875], [2.822291, 2.821552, 5.984875], [0.0, -0.0, 0.0], [2.8215, 2.8215, 0.0], [0.0, -0.0, 3.989917], [2.8215, 2.8215, 3.989917], [2.821659, -0.000217, 1.994958], [-0.000159, 2.821283, 1.994958], [2.821341, 0.000217, 5.984875], [0.000159, 2.821717, 5.984875]]}}], "superlattice": {"thicknesses_A": {"KTaO₃": 21.9, "PbZr₀.₅Ti₀.₅O₃": 26.6}, "atoms_held": [1, 3, 6, 8, 11, 14, 17, 20, 23, 26, 29, 31, 34, 36, 39, 42, 45, 48, 51, 53, 56, 59, 63, 66, 70, 73, 76, 79, 82, 85, 89, 92, 95, 98, 102, 105, 108, 111, 115, 118], "structure_before_relaxing_A": {"symbols": ["O", "O", "O", "O", "O", "O", "O", "O", "O", "O", "O", "O", "O", "O", "O", "O", "O", "O", "O", "O", "O", "O", "O", "O", "O", "O", "O", "O", "O", "O", "O", "O", "O", "Ta", "Ta", "Ta", "Ta", "Ta", "Ta", "Ta", "Ta", "Ta", "Ta", "Ta", "K", "K", "K", "K", "K", "K", "K", "K", "K", "K", "K", "O", "O", "O", "O", "O", "O", "O", "O", "O", "O", "O", "O", "O", "O", "O", "O", "O", "O", "O", "O", "O", "O", "O", "O", "O", "O", "O", "O", "O", "O", "O", "O", "O", "O", "O", "O", "O", "O", "O", "Zr", "Zr", "Zr", "Ti", "Ti", "Ti", "Ti", "Ti", "Ti", "Ti", "Zr", "Zr", "Zr", "Pb", "Pb", "Pb", "Pb", "Pb", "Pb", "Pb", "Pb", "Pb", "Pb", "Pb", "Pb", "Pb"], "cell": [[5.643, 0.0, 0.0], [0.0, 5.643, 0.0], [0.009753, -0.224481, 48.509007]], "positions": [[1.420295, 1.186503, 48.508485], [1.410542, 1.410984, 7.979311], [1.410542, 1.410984, 15.959144], [4.232042, 1.410516, 7.980355], [4.232042, 1.410516, 15.960188], [1.420711, 4.008003, 48.508485], [1.410958, 4.232484, 7.979311], [1.410958, 4.232484, 15.959144], [4.232458, 4.232016, 7.980355], [4.232458, 4.232016, 15.960188], [0.000791, -5.2e-05, 1.994958], [5.643791, -5.2e-05, 9.974791], [5.643791, -5.2e-05, 17.954624], [2.820709, 2.821448, 1.994958], [2.820709, 2.821448, 9.974791], [2.820709, 2.821448, 17.954624], [1.410542, 1.410984, 3.990439], [1.410542, 1.410984, 11.970272], [1.410542, 1.410984, 19.950105], [4.232042, 1.410516, 3.989395], [4.232042, 1.410516, 11.969228], [4.232042, 1.410516, 19.949061], [1.410958, 4.232484, 3.990439], [1.410958, 4.232484, 11.970272], [1.410958, 4.232484, 19.950105], [4.232458, 4.232016, 3.989395], [4.232458, 4.232016, 11.969228], [4.232458, 4.232016, 19.949061], [5.642209, 5.2e-05, 5.984875], [5.642209, 5.2e-05, 13.964708], [2.822291, 2.821552, 5.984875], [2.822291, 2.821552, 13.964708], [2.822291, 2.821552, 21.944541], [-0.0, -0.0, -0.0], [5.643, -0.0, 7.979833], [5.643, -0.0, 15.959666], [2.8215, 2.8215, 7.979833], [2.8215, 2.8215, 15.959666], [5.643, -0.0, 3.989917], [5.643, -0.0, 11.96975], [5.643, -0.0, 19.949583], [2.8215, 2.8215, 3.989917], [2.8215, 2.8215, 11.96975], [2.8215, 2.8215, 19.949583], [2.821659, -0.000217, 1.994958], [2.821659, -0.000217, 9.974791], [2.821659, -0.000217, 17.954624], [5.642841, 2.821283, 1.994958], [5.642841, 2.821283, 9.974791], [5.642841, 2.821283, 17.954624], [2.821341, 0.000217, 5.984875], [2.821341, 0.000217, 13.964708], [5.643159, 2.821717, 5.984875], [5.643159, 2.821717, 13.964708], [5.643159, 2.821717, 21.944541], [1.24193, 1.654314, 23.958761], [1.244931, 1.585243, 32.132443], [1.247932, 1.516172, 40.306125], [3.979117, 1.231737, 24.140711], [3.982118, 1.162666, 32.314393], [3.985119, 1.093595, 40.488075], [3.978367, 1.249005, 0.15275], [1.665383, 4.376727, 23.835212], [1.668384, 4.307656, 32.008894], [1.671385, 4.238585, 40.182576], [4.40257, 3.954149, 24.017161], [4.405571, 3.885078, 32.190843], [4.408572, 3.816007, 40.364525], [4.40182, 3.971417, 0.0292], [0.152451, 5.480106, 26.089551], [0.155452, 5.411035, 34.263233], [0.158453, 5.341964, 42.436915], [2.67205, 2.915322, 25.973212], [2.675051, 2.846251, 34.146894], [2.678052, 2.77718, 42.320576], [1.582571, 1.098114, 28.104002], [1.585572, 1.029043, 36.277684], [1.588573, 0.959972, 44.451366], [4.488383, 1.520691, 27.922053], [4.491384, 1.45162, 36.095735], [4.494385, 1.382549, 44.269417], [1.159118, 4.018701, 28.227552], [1.162119, 3.94963, 36.401234], [1.16512, 3.880559, 44.574916], [4.064931, 4.441279, 28.045602], [4.067932, 4.372208, 36.219284], [4.070933, 4.303137, 44.392966], [5.492049, 0.128358, 21.886371], [5.49505, 0.059287, 30.060053], [5.498051, -0.009784, 38.233735], [5.501052, -0.078855, 46.407417], [2.975451, 2.62407, 30.176392], [2.978452, 2.554999, 38.350074], [2.981453, 2.485928, 46.523756], [5.64375, -0.017268, 23.987961], [5.646751, -0.086339, 32.161643], [5.649752, -0.15541, 40.335325], [2.82225, 2.804232, 23.987961], [2.825251, 2.735161, 32.161643], [2.828252, 2.66609, 40.335325], [2.8215, 2.8215, -0.0], [5.645251, -0.051804, 28.074802], [5.648252, -0.120875, 36.248484], [5.651253, -0.189946, 44.422166], [2.823751, 2.769696, 28.074802], [2.826752, 2.700625, 36.248484], [2.829753, 2.631554, 44.422166], [2.789994, -0.077953, 26.046882], [2.792995, -0.147024, 34.220564], [2.795996, 5.426905, 42.394246], [0.034507, 2.830382, 26.015881], [0.037508, 2.761311, 34.189563], [0.040509, 2.69224, 42.363245], [2.854507, 0.043417, 21.929041], [2.857508, -0.025654, 30.102723], [2.860509, -0.094725, 38.276405], [2.86351, -0.163796, 46.450087], [5.612994, 2.709011, 30.133723], [5.615995, 2.63994, 38.307405], [5.618996, 2.570869, 46.481087]]}, "structure_after_relaxing_A": {"symbols": ["O", "O", "O", "O", "O", "O", "O", "O", "O", "O", "O", "O", "O", "O", "O", "O", "O", "O", "O", "O", "O", "O", "O", "O", "O", "O", "O", "O", "O", "O", "O", "O", "O", "Ta", "Ta", "Ta", "Ta", "Ta", "Ta", "Ta", "Ta", "Ta", "Ta", "Ta", "K", "K", "K", "K", "K", "K", "K", "K", "K", "K", "K", "O", "O", "O", "O", "O", "O", "O", "O", "O", "O", "O", "O", "O", "O", "O", "O", "O", "O", "O", "O", "O", "O", "O", "O", "O", "O", "O", "O", "O", "O", "O", "O", "O", "O", "O", "O", "O", "O", "O", "Zr", "Zr", "Zr", "Ti", "Ti", "Ti", "Ti", "Ti", "Ti", "Ti", "Zr", "Zr", "Zr", "Pb", "Pb", "Pb", "Pb", "Pb", "Pb", "Pb", "Pb", "Pb", "Pb", "Pb", "Pb", "Pb"], "cell": [[5.643, 0.0, 0.0], [0.0, 5.643, 0.0], [0.009753, -0.224481, 48.509007]], "positions": [[1.424122, 1.146786, 48.45874], [1.410542, 1.410984, 7.979311], [1.406225, 1.407169, 15.954476], [4.232042, 1.410516, 7.980355], [4.230373, 1.406331, 15.958672], [1.404463, 3.96398, 48.432151], [1.410958, 4.232484, 7.979311], [1.408403, 4.228075, 15.95478], [4.232458, 4.232016, 7.980355], [4.228501, 4.228686, 15.95961], [0.00276, -0.011696, 1.979497], [5.643791, -5.2e-05, 9.974791], [5.647992, -0.016083, 17.942948], [2.813141, 2.836748, 1.981712], [2.820709, 2.821448, 9.974791], [2.812708, 2.803554, 17.953003], [1.406692, 1.409455, 3.97677], [1.410542, 1.410984, 11.970272], [1.424933, 1.365233, 19.962206], [4.232847, 1.409505, 3.97167], [4.232042, 1.410516, 11.969228], [4.224088, 1.374648, 19.933139], [1.407459, 4.235152, 3.983823], [1.410958, 4.232484, 11.970272], [1.405862, 4.19895, 19.951819], [4.232729, 4.234861, 3.981006], [4.232458, 4.232016, 11.969228], [4.232934, 4.202202, 19.934923], [5.640855, 0.003294, 5.978556], [5.642209, 5.2e-05, 13.964708], [2.821822, 2.821308, 5.979083], [2.822291, 2.821552, 13.964708], [2.844959, 2.711637, 21.930808], [-0.002932, 0.104944, 0.019394], [5.643, 0.0, 7.979833], [5.647774, -0.001228, 15.952245], [2.8215, 2.8215, 7.979833], [2.825521, 2.820516, 15.964712], [5.642859, 0.039557, 3.997854], [5.643, 0.0, 11.96975], [5.628721, 0.042899, 19.933826], [2.821221, 2.86419, 3.96349], [2.8215, 2.8215, 11.96975], [2.816682, 2.887053, 19.963932], [2.817781, 0.046063, 1.976762], [2.821659, -0.000217, 9.974791], [2.817736, 0.009966, 17.941175], [5.646816, 2.859038, 1.972394], [5.642841, 2.821283, 9.974791], [5.642443, 2.824118, 17.943755], [2.821091, 0.012029, 5.98041], [2.821341, 0.000217, 13.964708], [5.642513, 2.833016, 5.980288], [5.643159, 2.821717, 13.964708], [5.64194, 2.835106, 21.999806], [1.453214, 1.397668, 23.948527], [1.244931, 1.585243, 32.132443], [1.251493, 1.48449, 40.276556], [4.078083, 1.296616, 24.003078], [3.982118, 1.162666, 32.314393], [3.960622, 1.04456, 40.453799], [4.214436, 1.377703, -0.033778], [1.524878, 4.194486, 23.953194], [1.668384, 4.307656, 32.008894], [1.650135, 4.193763, 40.244435], [4.27325, 4.036064, 24.092532], [4.405571, 3.885078, 32.190843], [4.405246, 3.792118, 40.380694], [4.222409, 4.199094, -0.040716], [0.153258, 5.495201, 26.105854], [0.155452, 5.411035, 34.263233], [0.1211, 5.366413, 42.456595], [2.706684, 2.690465, 25.98503], [2.675051, 2.846251, 34.146894], [2.685127, 2.58863, 42.34012], [1.616256, 1.062931, 28.132673], [1.585572, 1.029043, 36.277684], [1.580632, 0.940583, 44.486], [4.503529, 1.508912, 27.973576], [4.491384, 1.45162, 36.095735], [4.438727, 1.289066, 44.381454], [1.149275, 3.976292, 28.176776], [1.162119, 3.94963, 36.401234], [1.156541, 3.83699, 44.501377], [4.108356, 4.398832, 28.030543], [4.067932, 4.372208, 36.219284], [4.139148, 4.229251, 44.404333], [5.623658, -0.03292, 21.896024], [5.527143, -0.013327, 30.063133], [5.498051, -0.009784, 38.233735], [5.629289, -0.290119, 46.491206], [2.965168, 2.609686, 30.178837], [2.978452, 2.554999, 38.350074], [2.81464, 2.498018, 46.547056], [5.615957, 0.00013, 23.998985], [5.646751, -0.086339, 32.161643], [5.65345, -0.136651, 40.33929], [2.812337, 2.874034, 24.00284], [2.825251, 2.735161, 32.161643], [2.837786, 2.682824, 40.344305], [2.840353, 2.962532, 0.054561], [5.635232, 0.005049, 28.086234], [5.648252, -0.120875, 36.248484], [5.671899, -0.135132, 44.433302], [2.819377, 2.819806, 28.080414], [2.826752, 2.700625, 36.248484], [2.854649, 2.69557, 44.458034], [2.727339, 0.162899, 25.996981], [2.792995, -0.147024, 34.220564], [2.843775, 5.613507, 42.411504], [0.009632, 2.978936, 26.065164], [0.037508, 2.761311, 34.189563], [0.089218, 2.792928, 42.415548], [2.769297, 0.226678, 22.117831], [2.845991, 0.033228, 30.112542], [2.860509, -0.094725, 38.276405], [2.838339, 0.032161, 46.535991], [5.615855, 2.79615, 30.134334], [5.615995, 2.63994, 38.307405], [5.732108, 2.843338, 46.514298]]}}, "run_times": ["r²SCAN relaxation of a strained layer in the DFT code, 4 runs (20 atoms): 20 to 63 s each on 16 vCPUs (AMD EPYC, Intel Xeon).", "r²SCAN bands and permittivity of a strained layer in the DFT code, 2 runs (20 atoms): 50 to 168 s each on 16 vCPUs (AMD EPYC).", "r²SCAN, HSE06, dielectric-dependent hybrid and spin–orbit levels of a strained layer in the DFT code, 2 runs (20 atoms): 105 to 161 s each on 16 vCPUs (AMD EPYC).", "r²SCAN relaxation of the superlattice (120 atoms): 549 s on 16 vCPUs (AMD EPYC)."]}